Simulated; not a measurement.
{"formula": "Rb2Rh3S4", "space_group": "Fmmm", "property": "refractive index and optical absorption", "method": {"name": "r²SCAN by independent particles, moved to HSE06's gap, without excitons, local fields, phonons or spin–orbit coupling", "program": "dft", "known_error": "We have no test on magnets, and in our tests on 54 other crystals with direct gaps over 1.2 eV, it missed the refractive index measured below the gap by 3% on average."}, "notes": ["The onsets share the error of HSE06's gap. In our one test on a magnet of a 4d or 5d metal HSE06's gap was about 2 eV wider than the measured one, and in 44 magnetic insulators of 3d metals it missed by 0.7 eV on average.", "The remaining notes are on the crystal's structure and ground state.", "r²SCAN can choose the wrong magnetic order, or give one to a crystal that really has none."], "caution": "Some of these results are doubtful; see the notes after them.", "structure": {"cell": {"a": 6.011, "b": 10.294, "c": 13.989}, "sites": [["Rb", "8i", 0, 0, 0.342], ["Rh", "4a", 0, 0, 0], ["Rh", "8e", 0.25, 0.25, 0], ["S", "16m", 0, 0.1669, 0.1123]], "relaxed_in": "r²SCAN", "starting_structure": "a calculated one from the Alexandria database"}, "values": {"refractive_index_at_long_wavelengths": 2.62, "electronic_permittivity": 6.85, "refractive_index_at_589_nm": 3.02, "refractive_index_at_589_nm_by_polarisation": {"along a": 3.22, "along b": 3.23, "along c": 2.56}, "birefringence_at_long_wavelengths": 0.362, "birefringence_at_589_nm": 0.669, "abbe_number": null, "onset_of_direct_absorption_at_1_per_μm_eV": 1.86, "onset_above_band_gap_eV": 0.62, "onset_of_direct_absorption_at_10_per_μm_eV": 2.44, "direct_absorption_at_589_nm_per_μm": 2.4, "efficiency_of_an_ideal_solar_cell_0.5_μm_thick_by_direct_absorption_percent": 13.5}, "ground_state": {"method": "r²SCAN", "program": "dft", "energy_above_hull_meV_per_atom": 0, "magnetic_order": "antiferromagnetic", "kind_of_order_is_decided_in_this_method": false}, "notes_on_the_results": {"notes": ["Every transition is moved up by 1.10 eV, which makes the least direct gap 1.68 eV, as in HSE06. The band gap in HSE06 is 1.24 eV, and without phonons nothing is absorbed between the two.", "The transition across r²SCAN's least direct gap is forbidden or nearly so: its Kane energy 2|p|²/m is under 0.01 eV. The first transition at that point whose mean Kane energy is 1 eV or more lies 1.39 eV higher.", "Some polarisation reaches 1 per μm at 1.84 eV, and at 2.06 eV all of them do, a spread of 0.23 eV. By axis, it is first reached at 1.84 eV along a, 2.06 eV along b and 1.84 eV along c. In between, the strongest absorption falls back to 0.43 per μm, at 1.97 eV.", "Up to 9 eV, the mean ε₂, smoothed by 0.1 eV, has 6 peaks, of which the lowest in energy and the most prominent are 8.5 at 3.1 eV, 12 at 4.1 eV, 6.2 at 6.1 eV and 4.8 at 8.7 eV.", "Light of 589 nm lies above the direct gap, so the index there is the real part of a complex one, which we haven't tested and which can change fast with the wavelength. The mean index rises by 0.3566 from 656 to 486 nm, for an Abbe number of 5.7, which doesn't count, since the crystal absorbs at or near those wavelengths.", "Sunlight (AM1.5G) offers 38.1 mA/cm² above the band gap of 1.24 eV, of which a film 500 nm thick on a mirror, with no reflection at its front, absorbs 16.0 by direct transitions. With only the radiative loss of a perfect absorber with that gap, a film's efficiency would be 13.5%. With so indirect a gap a real film also absorbs with a phonon's help, as silicon does, and could be far more efficient. That is as uncertain as the absorption near the edge.", "The shift exceeds the gap that it corrects, so the strength of the absorption near the edge is uncertain. Where that absorption is strong, the index is uncertain too, even at long wavelengths. In a magnet one shift for all transitions is crude, and those within an ion's own shell, which colour many such crystals, are missing.", "HSE06 can hold up moments and open a false gap in a compound of a 4d or 5d metal that is really a metal, as many ruthenates and molybdates are.", "The remaining notes are on the crystal's structure and ground state.", "The magnetic order is undecided, since the lowest states are too close to rank with confidence.", "Calculated moments can open a gap as narrow as this crystal's in one that is really a metal, as r²SCAN's do in TaSe₂, though a real gap may also be wider.", "The ground state leaves out spin–orbit coupling, which is strong on Rh, and can change or remove the moments, and with them the order and any gap."]}, "run_times": {"this_property": ["HSE06 single point with band energies (18 atoms, 24 k-points, bands at 4 k-points, spin-polarised): 14 min on 16 vCPUs (Intel Xeon).", "PBEsol+U single point, 2 runs (18 atoms, 12 k-points, spin-polarised): 13 s each on 4 vCPUs (Intel Xeon).", "PBEsol+U search for the lowest filling of the orbitals (18 atoms, 12 k-points, spin-polarised, light settings): 24 s on 4 vCPUs (Intel Xeon).", "HSE06 single point with band energies (18 atoms, 24 k-points, bands at 4 k-points, spin-polarised): 53 s on 32 vCPUs (Intel Xeon).", "r²SCAN single point with independent-particle optics (18 atoms, 96 k-points, 48-point k-mesh for the optics, 203 bands, k·p interpolation between the k-points, spin-polarised): 2.5 min on 16 vCPUs (Intel Xeon).", "r²SCAN single point with independent-particle optics (18 atoms, 96 k-points, 1 k-point for the optics, 57 empty bands, spin-polarised): 37 s on 16 vCPUs (Intel Xeon).", "Together these used 5.2 vCPU-hours."]}}